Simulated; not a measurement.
{"formula": "KCuZrTe2S", "space_group": "Cmcm", "property": "electric field gradients and quadrupole couplings", "method": {"name": "r²SCAN+rVV10", "program": "dft", "known_error": "In our tests on 74 crystals, 83 quadrupole couplings of various elements lay typically 10% from the measured ones, and within 25% four times in five, though small ones can be far off."}, "notes": ["The gradients are for atoms at rest. Vzz is the tensor's principal value of largest size. A coupling is the size of eQVzz/h, for the isotope's tabulated quadrupole moment Q (Stone, IAEA, INDC(NDS)-0833, 2021).", "Spin–orbit coupling is left out, which can move the gradients at and beside Te. In our tests it moved some heavy elements' by next to nothing, and Bi's in Bi₂Se₃ by over half.", "The remaining notes are on the crystal's structure and ground state.", "r²SCAN+rVV10 puts Cu's and Ag's filled d levels too high, so such a compound's gap is typically 0.6 to 1.1 eV too narrow, and can close."], "caution": "Some of these results are doubtful; see the notes after them.", "values": {"sites": {"K": {"Vzz_1e21_V_per_m2": 1.04, "asymmetry": 0.4, "isotope": "39K", "quadrupole_coupling_size_MHz": 1.52, "highest_NQR_line_MHz": 0.779}, "Cu": {"Vzz_1e21_V_per_m2": 2.84, "asymmetry": 0.91, "Vzz_axis": "along c", "isotope": "63Cu", "quadrupole_coupling_size_MHz": 15.1, "highest_NQR_line_MHz": 8.53}, "Zr": {"Vzz_1e21_V_per_m2": -2.68, "asymmetry": 0.14, "isotope": "91Zr", "quadrupole_coupling_size_MHz": 11.4, "highest_NQR_line_MHz": 3.4}, "Te": {"Vzz_1e21_V_per_m2": 8.21, "asymmetry": 0.78}, "S": {"Vzz_1e21_V_per_m2": 3.49, "asymmetry": 0.85, "isotope": "33S", "quadrupole_coupling_size_MHz": 5.86, "highest_NQR_line_MHz": 3.26}}}, "structure": {"cell": {"a": 3.984, "b": 15.178, "c": 10.177}, "sites": [["K", "4c", 0, 0.2765, 0.25], ["Cu", "4c", 0, 0.528, 0.25], ["Zr", "4a", 0, 0, 0], ["Te", "8f", 0, 0.3653, 0.5528], ["S", "4c", 0, 0.9487, 0.25]], "relaxed_in": "r²SCAN+rVV10", "starting_structure": "a calculated one from the Open Quantum Materials Database"}, "ground_state": {"method": "r²SCAN+rVV10", "program": "dft", "energy_above_hull_meV_per_atom": 18, "magnetic_order": "none"}, "notes_on_the_results": {"notes": ["By Löwdin's projections, Cu's d orbitals hold 9.76 electrons, and dxy + dx²−y² − (dxz + dyz)/2 − dz² is +0.04, with z along the axis of Vzz. These counts move charge from anions to cations, so they compare only between sites with like neighbours, and to about 0.03 electron. A positive imbalance makes Vzz more positive, but uneven p orbitals, which aren't counted, often outweigh it.", "At K, Zr, Te and S, a coarser mesh of k-points may change the gradient by up to a quarter, or by 0.04 × 10²¹ V/m² where it is small.", "Where the asymmetry is near 1, Vzz's sign and axis say little."]}, "run_times": {"this_property": ["r²SCAN+rVV10 single point with electric field gradients, 2 runs (12 atoms): 8 s (375 k-points) and 40 s (800 k-points) on 16 vCPUs.", "r²SCAN+rVV10 single point (12 atoms, 375 k-points): 23 s on 16 vCPUs (Intel Xeon).", "Together these used 19 vCPU-minutes."]}}